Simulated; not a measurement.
{"formula": "ZnCN2", "space_group": "I-42d", "property": "point defect", "of": {"defect": "Mg on Zn's site"}, "method": {"name": "r²SCAN supercell at one k-point, searched from several starting structures in PBEsol, corrected for its size, and set against HSE06's band edges, with the energies of the states that are stable or nearly so from a larger supercell of 160 atoms", "program": "VASP 6.6.1, with our DFT code for the band edges and the permittivity, and pydefect 0.10.1 for the correction", "known_error": "This sort of defect wasn't checked systematically, but donors' levels deeper than 0.1 eV were 0.4 eV from measured ones on average, and anion vacancies' 0.6 eV, and localised holes were up to 0.8 eV too deep; formation energies were 0.5 eV off for Schottky and Frenkel pairs, nearly all in halides, and a like calculation of neutral oxygen vacancies was 0.8 eV off; those tests had no larger supercell."}, "notes": ["Charges from +2 to −2 were calculated, in a supercell of 64 atoms whose images lie 10.3 Å apart. There, at one mean-value k-point, away from Γ, VASP relaxed 21 defect structures with PBEsol, and then, with r²SCAN, the best at each charge that the defect held. A relaxation stops, often at its first step in the second functional, once it is predicted to gain under 4 meV more in the first or 8 meV in the second, and that gain is counted. One that runs out of steps may have up to 50 meV left. The size correction (after Kumagai and Oba) uses a static permittivity of 5.7 to 8.7 by axis.", "An electron that might trap itself beside it wasn't sought. This Mg has its usual valence at a charge of 0, so at −2 the last electrons may be trapped on the host's atoms beside it. Only the nearest neighbours are listed, so longer bonds may be left out. HSE06 often makes so wide a gap too narrow, by a few tenths of an eV or, in the widest, by over 2 eV, so levels may lie further from one edge or both than is given, and one just inside the true gap may be missed. The edges' error also passes into the formation energies of charged states, and of those with a shallow or localised carrier.", "The remaining notes are on the crystal's structure and ground state.", "The gap in r²SCAN is typically 20 to 30% too narrow, by our tests."], "caution": "Some of these results are doubtful; see the notes after them.", "values": {"host_band_gap_eV": 4.9, "stable_charges": [1, 0], "further_charges_may_be_stable": true, "transition_levels": [{"charges": "+1/0", "above_valence_band_eV": 0.22, "below_conduction_band_eV": 4.68, "kind": "hole localised at the defect"}], "formation_energy_with_fermi_level_at_valence_band_top_eV": {"+2": 1.1, "+1": 0.12, "0": 0.34}, "formation_energy_with_fermi_level_in_mid_gap_eV": 0.34, "growth_for_these_energies": {"chemical_potentials_from_elements_at_0_K_eV": {"Mg": -2.42, "Zn": 0.0}, "in_equilibrium_with": ["elemental C", "elemental Zn", "solid MgCN₂ from the Materials Project"]}, "unpaired_electrons": {"+1": 1, "0": 0}, "capture_of_a_carrier": {"charge_before": 1, "captures": "electron", "zero_phonon_line_eV": 4.68, "relaxation_energy_eV": 1.47, "mean_phonon_energy_meV": 33, "huang_rhys_factor": 44.8, "classical_barrier_to_nonradiative_capture_eV": 1.76, "emission_peak_if_radiative_eV": 3.21, "emission_width_at_300_K_eV": 0.69}}, "structure": {"cell": {"a": 8.786, "c": 5.411}, "sites": [["Zn", "8d", 0.0464, 0.25, 0.125], ["C", "8d", 0.5685, 0.25, 0.125], ["N", "16e", 0.0723, 0.6912, 0.4202]], "relaxed_in": "r²SCAN", "starting_structure": "a measured one from the Crystallography Open Database"}, "ground_state": {"method": "r²SCAN", "program": "our DFT code", "energy_above_hull_meV_per_atom": 0, "magnetic_order": "none"}, "notes_on_the_results": {"notes": ["Aligned by the mean electrostatic potential, HSE06's valence-band top lies 0.58 eV below r²SCAN's, and its conduction-band bottom 0.44 eV above r²SCAN's, whose gap is 3.89 eV with the supercell's settings. Unless it is said below, a deep level stays put while those edges move, so its depth changes by that edge's shift.", "With r²SCAN, VASP also relaxed the states that are stable or nearly so in a larger supercell, of 160 atoms whose images lie 13.6 Å apart, and corrected them likewise. That changed their energies by −0.03 eV at +1 with the hole trapped, −0.01 eV at 0 and −0.51 eV at −2. The results include those changes, while the structures, the relaxation that follows a capture and any other state's energy are the first cell's. Counting from the valence-band top, the first cell alone gave (+1/0) at 0.20 eV; (0/−2) unsettled at 4.70 eV.", "At the level (+1/0) the hole is localised on and around one N (one with 1 C, 1 Mg and 1 Zn neighbours). Its energy is taken from the orbital that it empties, in the distorted cell with that orbital filled, since r²SCAN would spread it out, and moves with the valence-band top from r²SCAN to HSE06.", "At a charge of 0, it has 4 N at 2.01 to 2.05 Å, where Zn had 4 N at 1.98 to 2.03 Å. At a charge of −2, it has 4 N at 2.02 to 2.06 Å, where Zn had 4 N at 1.98 to 2.03 Å, and one C atom has moved 0.7 Å away from the defect's site. At a charge of +1 the defect has the localised hole. 44% of its orbital is on one N, with 41% on another N nearby. The first N's bond to C, of 1.22 Å, lengthens by 0.02 Å, its bond to Zn, of 1.98 Å, lengthens by 0.04 Å, and its bond to Mg, of 2.05 Å, lengthens by 0.10 Å. Farther out, one Zn at 3.74 Å moves most, by 0.93 Å outwards.", "By these energies the crystal can't form from N₂ at 1000 K and 1 bar (−1.03 eV for N), so the growth that needs the least of that gas is taken, whether or not it is the best.", "At a charge of +1 the defect can capture an electron from the conduction-band bottom, which frees 4.68 eV. The atoms then move, by 8.4 amu^½ Å in mass-weighted distance, and give 1.47 eV to phonons, so the emission peaks at 3.21 eV. Of that relaxation, 0.29 eV is the correction for the cell's size, mostly for the ions' polarisation beyond it. The motion and its forces are only those within the cell. By the forces that set off that motion, the phonons' mean energy is 33 meV, and so the Huang–Rhys factor is 45. That makes the band 0.52 eV wide at half its height in the cold, and 0.69 eV at 300 K. The two states' parabolas cross 1.8 eV up, which is the classical barrier to capture without light. Any error in HSE06's gap passes into these energies. Stiff modes rule the phonons' mean energy, so the Huang–Rhys factor is a lower bound. The electron is taken from its band's edge, though by this method it first traps itself in this crystal, by 0.37 eV, which would lower the zero-phonon line by as much. In our tests in GaN, this method's emission peaks were 0.15 to 0.9 eV too low.", "These further numbers aren't settled. With a calculated band mass of 2.5 free-electron masses, a hydrogen-like model would bind the hole at a charge of −1 by roughly 3.1 eV, though it doesn't hold for so tight an orbit.", "At a charge of −2, but for the move of the conduction-band bottom to HSE06's, electrons are bound hardly more deeply than in the perfect crystal, if at all, and may lie on the host. So that charge isn't counted. Whether a charge more negative than 0 is stable isn't known, since that turns on an energy that this method can't give.", "These numbers aren't settled, and are only for information. With the Fermi level at the valence-band top, the formation energy came out at 9.24 eV at a charge of −2. Counted from the valence-band top, the runs put the level (0/−2) at 4.45 eV.", "The remaining notes are on the crystal's structure and ground state.", "Learned potentials relaxed some other structures of this formula and put them higher, and DFT didn't calculate them, so one may still be lower."]}, "run_times": {"this_property": ["Our DFT code, r²SCAN single point (16 atoms, 45 k-points): 4 s on 4 vCPUs (AMD EPYC).", "Our DFT code, HSE06 single point with band energies (16 atoms, 45 k-points, bands at 4 k-points): 52 s on 16 vCPUs (AMD EPYC).", "Our DFT code, r²SCAN single point with band energies (16 atoms, 6×6×6 k-mesh, bands at 4 k-points): 13 s on 4 vCPUs (AMD EPYC).", "Our DFT code, r²SCAN DFPT Γ-point phonons, permittivity and Born charges with their ground state (16 atoms, 45 k-points, further k-points of its own for the field's response): 22 s on 16 vCPUs (AMD EPYC).", "pydefect, finite-size charge corrections, 29 runs: 2 to 4 s each on 4 vCPUs, summing to 74 s.", "Its runs, timed or not, include those on the perfect crystal, and any on an element, but not those behind its hull of competing phases."]}}